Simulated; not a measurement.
{"formula": "Ni4RuZn5", "space_group": "Pmmm", "property": "Mössbauer parameters", "of": {"nucleus": "99Ru"}, "method": {"name": "r²SCAN", "program": "dft", "known_error": "In our tests its isomer shifts missed 11 measured ones by 0.06 mm/s on average, of a range of 1.9."}, "notes": ["The parameters are for atoms at rest. Velocities are for the γ ray of 89.4 keV. The coupling is eQVzz, for the excited level's tabulated quadrupole moment Q of +231 mb (Stone, IAEA, INDC(NDS)-0833, 2021).", "The hyperfine field rests on the calculated magnetic order, leaves out its orbital and dipolar parts, which can be as large, and isn't given as a value. In our tests on two oxides, with parallel spins, it was 0.9 and 2.9 times the measured one.", "The isomer shift is against Ru metal, from the density at the nucleus by a straight line that is fitted to the measured shifts of 11 sites. Four of those are complex ions, which we calculated in salts of our own choice. We haven't compared this nucleus's calculated couplings with measured ones.", "The gradients are those of the magnetic state, whose order, uneven filling of the orbitals or slight distortion can give a site a gradient or an asymmetry that the structure's symmetry forbids.", "The remaining notes are on the crystal's structure and ground state.", "r²SCAN can give a metal moments that are too large, or that the real one lacks, and can choose the wrong order."], "caution": "Some of these results are doubtful; see the notes after them.", "values": {"sites": {"Ru": {"isomer_shift_mm_per_s": -0.49, "quadrupole_coupling_mm_per_s": -0.03, "contact_hyperfine_field_T": null}}}, "structure": {"cell": {"a": 2.752, "b": 6.196, "c": 14.031}, "sites": [["Ni", "4u", 0, 0.2487, 0.21], ["Ni", "4u", 0, 0.2502, 0.4032], ["Ru", "2m", 0, 0.2532, 0], ["Zn", "1d", 0.5, 0, 0.5], ["Zn", "1h", 0.5, 0.5, 0.5], ["Zn", "2s", 0.5, 0, 0.1111], ["Zn", "2s", 0.5, 0, 0.306], ["Zn", "2t", 0.5, 0.5, 0.1132], ["Zn", "2t", 0.5, 0.5, 0.3057]], "relaxed_in": "r²SCAN", "starting_structure": "a calculated one from the Alexandria database"}, "ground_state": {"method": "r²SCAN", "program": "dft", "energy_above_hull_meV_per_atom": 42, "magnetic_order": "antiferromagnetic", "kind_of_order_is_decided_in_this_method": false}, "notes_on_the_results": {"notes": ["At Ru, a coarser mesh of k-points changes the quadrupole coupling by 0.02 mm/s.", "So its gradient, in 10²¹ V/m², isn't given as a value: Vzz = −0.38 along c and η = 0.56.", "At Ru the calculation gives a contact hyperfine field of size 21.5 T.", "By Löwdin's projections, Ru's d orbitals hold 7.76 electrons, and dxy + dx²−y² − (dxz + dyz)/2 − dz² is −0.13, with z along the axis of Vzz. These counts move charge from anions to cations, so they compare only between sites with like neighbours, and to about 0.03 electron. A positive imbalance makes Vzz more positive, but uneven p orbitals, which aren't counted, often outweigh it.", "The remaining notes are on the crystal's structure and ground state.", "The crystal's relaxation began in space group P4/mmm with 10 atoms in the primitive cell, and didn't keep that symmetry.", "The magnetic order is undecided, since the lowest states are too close to rank with confidence.", "Against the structure on which the magnetic orders were first compared, the lowest one's relaxation strains the crystal by up to 7.0%.", "The ground state leaves out spin–orbit coupling, which is strong on Ru, and can change or remove the moments, and with them the order and any gap."]}, "run_times": {"this_property": ["r²SCAN single point with electric field gradients, 2 runs (40 atoms, spin-polarised): 4.9 min (132 k-points) and 6.1 min (285 k-points) on 16 vCPUs (AMD EPYC).", "r²SCAN single point (40 atoms, 288 k-points, spin-polarised): 8.3 min on 16 vCPUs (AMD EPYC).", "Together these used 5.2 vCPU-hours."]}}